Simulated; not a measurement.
{"formula": "Ca3SnH2", "space_group": "Cmcm", "property": "lattice thermal conductivity", "of": {"temperature_K": 300}, "method": {"name": "the phonons' Boltzmann equation with three-phonon, four-phonon and isotope scattering, and wave-like tunnelling between branches, on forces from r²SCAN", "program": "The DFT code, phono3py 4.13 and FourPhonon 1.3, with our own scripts for the force constants", "known_error": "In our test of r²SCAN near 300 K on 44 crystals that are bonded in three dimensions, it lay typically 13% above single crystals' measured values and 50% above polycrystals', and one in ten was off by a factor of 2. None of those was a metal or a magnet, or held hydrogen."}, "notes": ["The conductivity is a mean over directions, for the perfect lattice as it is at 0 K, whether or not that survives to this temperature.", "The force constants were fitted to the forces in 118 randomly displaced supercells, with Born charges found by perturbation theory with r²SCAN.", "The strongest bonds set the cubic forces' share, which says little of a loosely held atom.", "The carriers' medians are weighted by the heat that each mode carries, and that of the free path needn't be the product of the other two. These medians follow whichever modes still carry the heat, so more scattering can raise them.", "Branches are counted from the lowest at each wavevector.", "The phonons' mesh has 770 wavevectors, and a listed mode's share of the heat is that of all its equivalent wavevectors together. The modes nearest Γ also stand for the longer waves that the mesh misses, so their shares, and those of the lowest frequencies, depend on the mesh.", "Tunnelling between branches is in the conductivity, and is left out of the shares of the heat and of the medians.", "Hydrogen's zero-point motion is large, and its effect on the force constants is left out. In our test, r²SCAN gave LiH 1.5 times its measured conductivity, and NaH 3 times a pressed pellet's.", "An element's sites are numbered in the order in which the structure lists them.", "Wavevectors q are in the reciprocal axes of the conventional cell. After ≡ comes the shortest equivalent one.", "The values leave out spin–orbit coupling."], "caution": "The crystal's structure or ground state is in some doubt; see the notes after the results.", "values": {"conductivity_W_per_m_K": 2.4, "conductivity_by_axis_W_per_m_K": {"a": 2.1, "b": 1.8, "c": 3.3}, "isotopically_pure_conductivity_W_per_m_K": 2.5, "conductivity_in_100_nm_grains_W_per_m_K": 1.8, "conductivity_by_axis_within_one_100_nm_grain_W_per_m_K": {"a": 1.6, "b": 1.3, "c": 2.4}, "frequency_below_which_heat_is_carried_in_100_nm_grains_cm-1": {"50%": 63, "90%": 198}, "percent_of_heat_by_the_lowest_three_branches_in_100_nm_grains": 52, "lattice_thermal_diffusivity_mm2_per_s": 1.8, "isochoric_heat_capacity_MJ_per_m3_K": 1.33, "heat_carriers": {"median_free_path_nm": 26, "median_speed_km_per_s": 2.4, "median_lifetime_ps": 9.0, "percent_of_heat_capacity_that_carries_half_the_heat": 1.0}, "frequency_below_which_heat_is_carried_cm-1": {"50%": 48, "90%": 179}, "percent_of_heat_by_frequency_cm-1": {"0 to 25": 15, "25 to 50": 37, "50 to 75": 16, "75 to 100": 5, "100 to 125": 6, "125 to 150": 5, "150 to 175": 4, "175 to 200": 4, "200 to 225": 3, "over 225": 4}, "percent_of_heat_by_branch": {"1": 18, "2": 25, "3": 22, "4": 4, "5": 1, "6": 1, "7 to 36": 28}, "modes_that_carry_the_most_heat": [{"branch": 3, "at": "q = (0, 0, 1/11)", "equivalent_wavevectors": 2, "frequency_cm-1": 31, "speed_km_per_s": 5.1, "lifetime_ps": 62, "percent_of_heat": 5.6}, {"branch": 3, "at": "q = (0, 1/5, 0)", "equivalent_wavevectors": 2, "frequency_cm-1": 26, "speed_km_per_s": 4.2, "lifetime_ps": 53, "percent_of_heat": 3.2}, {"branch": 3, "at": "q = (1/7, 0, 1/11)", "equivalent_wavevectors": 4, "frequency_cm-1": 43, "speed_km_per_s": 5.0, "lifetime_ps": 18, "percent_of_heat": 2.5}, {"branch": 2, "at": "q = (1/7, 1/5, 1/11)", "equivalent_wavevectors": 8, "frequency_cm-1": 28, "speed_km_per_s": 2.8, "lifetime_ps": 28, "percent_of_heat": 2.3}, {"branch": 1, "at": "q = (1/7, 1/5, 0)", "equivalent_wavevectors": 4, "frequency_cm-1": 20, "speed_km_per_s": 2.5, "lifetime_ps": 65, "percent_of_heat": 2.3}, {"branch": 3, "at": "q = (1/7, 0, 0)", "equivalent_wavevectors": 2, "frequency_cm-1": 24, "speed_km_per_s": 4.3, "lifetime_ps": 38, "percent_of_heat": 2.1}, {"branch": 3, "at": "q = (0, 1/5, 1/11)", "equivalent_wavevectors": 4, "frequency_cm-1": 42, "speed_km_per_s": 4.8, "lifetime_ps": 14, "percent_of_heat": 1.9}, {"branch": 3, "at": "q = (1/7, 1/5, 1/11)", "equivalent_wavevectors": 8, "frequency_cm-1": 49, "speed_km_per_s": 4.4, "lifetime_ps": 9.1, "percent_of_heat": 1.8}], "heat_capacity_weighted_anharmonic_linewidth_percent_of_frequency": 2.2, "cubic_forces_at_classical_thermal_displacements_percent_of_harmonic": 19, "four_phonon_percent_of_heat_carrying_phonons_scattering": 14, "tunnelling_percent_of_conductivity": 7}, "structure": {"cell": {"a": 8.852, "b": 11.364, "c": 5.233}, "sites": [["Ca", "4c", 0, 0.1094, 0.25], ["Ca", "8g", 0.2027, 0.3891, 0.25], ["Sn", "4c", 0, 0.6932, 0.25], ["H", "8e", 0.1516, 0, 0]], "relaxed_in": "r²SCAN", "starting_structure": "a measured one from the Crystallography Open Database"}, "ground_state": {"method": "r²SCAN", "program": "dft", "energy_above_hull_meV_per_atom": 0, "magnetic_order": "none"}, "notes_on_the_results": {"notes": ["The conductivity would be 19% higher without four-phonon scattering, and unchanged in the relaxation-time approximation.", "Our own correction for the longest sound waves, which phono3py's mesh samples poorly, gives 13% of the conductivity.", "The grains' walls are taken to scatter every phonon. The conductivity in grains includes 0.17 W/(m K) of tunnelling, which was calculated again with the walls' scattering added to the modes' widths. The values by axis within one grain include tunnelling.", "Tunnelling isn't calculated again for the mean values without four-phonon scattering and with one isotope of each element, but is held at 0.17 W/(m K).", "By the fitted force constants, the lowest optical mode at Γ is 51 cm⁻¹, with 79% of its kinetic energy on Ca (60% on Ca2 and 20% on Ca1) and 20% on Sn; and the lowest mode of the waves that double the cell, at the zone-boundary point q = (1, 0, 0) ≡ (0, 1, 0), is 17 cm⁻¹, with 64% of its kinetic energy on Ca (64% on Ca2) and 36% on Sn. Under 40 cm⁻¹ the fit can be off by tens of cm⁻¹, and can hide a weak instability. A mode can be low because its atoms are heavy, so these shares needn't show which atom is held most loosely.", "A separate calculation of its harmonic spectrum, by frozen waves, found no imaginary mode at its own wavevectors.", "The remaining notes are on the crystal's structure and ground state.", "In r²SCAN, a gap as narrow as this crystal's is often half the real one, or less."]}, "run_times": {"this_property": ["Drawing of randomly displaced supercells: 2 s on 4 vCPUs (AMD EPYC).", "r²SCAN single point, 122 runs: from 13 s (36 atoms, 30 k-points) to 63 s (60 atoms, 36 k-points) on 16 vCPUs (AMD EPYC), summing to 61 min.", "r²SCAN DFPT permittivity and Born charges with their ground state (12 atoms, 175 k-points, further k-points of its own for the field's response): 58 s on 16 vCPUs (AMD EPYC).", "phono3py and FourPhonon, phonon Boltzmann transport with three-phonon scattering and randomly sampled four-phonon processes, after a fit of force constants to given forces (12 atoms, 770 three-phonon q-points): 4.7 min on 16 vCPUs (AMD EPYC).", "Together these used 18 vCPU-hours."]}}